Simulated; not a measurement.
{"formula": "Sc6Te2S", "space_group": "C2/m", "property": "electron–phonon coupling and superconductivity", "method": {"name": "Harmonic phonons and their coupling to the electrons by linear response in PBEsol, with spin–orbit coupling, and then the isotropic Eliashberg equations, with an assumed μ* of 0.13, the conventional value (arXiv:cond-mat/9604124), which we take at the phonons' root mean square energy", "program": "dft", "known_error": "In our tests on 11 heavy superconductors it gave 0.4 to 3.4 times the measured transition temperatures, and typically 0.8 times."}, "notes": ["The mesh of phonons stands for a supercell 11 Å wide. The electrons' smearing of 0.4 eV, with which the phonons were calculated, can hide a weak charge-density wave. For the sums over the Fermi surface, the phonons and their coupling were interpolated onto a much denser mesh.", "A transition temperature of zero means that none was found down to 0.1 K.", "It's in PBEsol since we don't run r²SCAN's linear response with spin–orbit coupling."], "caution": "Some of these results are doubtful; see the notes after them.", "structure": {"cell": {"a": 11.464, "b": 3.805, "c": 9.116, "beta": 92.36}, "sites": [["Sc", "4i", 0.0506, 0, 0.2759], ["Sc", "4i", 0.3637, 0, 0.0516], ["Sc", "4i", 0.3646, 0, 0.4578], ["Te", "4i", 0.2486, 0, 0.7501], ["S", "2a", 0, 0, 0]], "relaxed_in": "r²SCAN", "starting_structure": "a guess, made by putting other elements into another crystal's structure, and relaxing or resizing it with learned potentials"}, "values": {"electron_phonon_coupling_lambda": 0.29, "lambda_by_the_element_that_moves": {"Sc": 0.19, "Te": 0.09, "S": 0.02}, "three_lowest_branches_share_of_lambda_percent": 22, "most_strongly_coupled_share_of_the_zone_that_gives_half_of_lambda_percent": 42, "superconducting_temperature_K": 0.0, "superconducting_temperature_at_other_mu_star_K": {"0.10": 0, "0.16": 0}, "superconducting_temperature_anisotropic_K": 0.0, "sommerfeld_coefficient_with_phonon_enhancement_mJ_per_K2_per_mol_of_formula_units": 18, "states_of_both_spins_at_fermi_level_per_eV_per_atom": 0.66, "plasma_energy_eV": 2.3, "root_mean_square_fermi_speed_1e6_m_per_s": 0.25, "coupling_weighted_logarithmic_mean_phonon_energy_meV": 17, "coupling_weighted_root_mean_square_phonon_energy_meV": 21, "lambda_times_mean_square_phonon_energy_meV2": 120, "phonon_energy_below_which_half_of_lambda_lies_meV": 19, "highest_phonon_energy_meV": 48}, "ground_state": {"method": "r²SCAN", "program": "dft", "energy_above_hull_meV_per_atom": 2, "magnetic_order": "none"}, "notes_on_the_results": {"notes": ["The values aren't for the structure given, but for the one to which it relaxes again in PBEsol without spin–orbit coupling, where its volume is 3.6% smaller.", "The density of states is averaged over much less than 0.1 eV, and a mean over that range differs from it.", "With an eighth of the points on the mesh for the Fermi surface, λ comes out within 1%. The full mesh's density of states is within 3% of the converged one. The phonons' own mesh wasn't refined. The phonons were calculated directly at none of the wavevectors that would double the primitive cell, so an instability there could be missed."]}, "run_times": {"this_property": ["PBEsol single point, 2 runs (9 atoms): 6 s (48 k-points) and 22 s (588 k-points) on 4 vCPUs (Intel Xeon).", "PBEsol relaxation (9 atoms, 192 k-points, 7 steps): 7 s on 16 vCPUs (AMD EPYC).", "PBEsol+SOC DFPT electron–phonon coupling with its ground state, Boltzmann resistivity and Eliashberg equations (9 atoms, 243 k-points, 9-point q-mesh, 4,608-point fine k- and q-mesh): 3.7 h on 60 vCPUs (AMD EPYC).", "Together these used 223 vCPU-hours."]}}